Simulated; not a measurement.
{"formula": "Ba2GdInTe5", "space_group": "Cmc2_1", "property": "relaxed structure and ground state", "method": {"name": "BLYP", "program": "dft", "in_general": "The crystal is relaxed with density functional theory in a plane-wave PAW code, using BLYP, a GGA functional, with spin. DFT starts from a learned potential's guess (PET-MAD or PET-OMat) where that lies near the starting structure, and from the starting structure too where the guess goes far. A few collinear magnetic orders are tried wherever a moment survives, and the relaxation keeps the starting symmetry unless such an order lowers it. All this is at 0 K, for perfectly ordered crystals, without zero-point energy, spin–orbit coupling, a Hubbard U or long-range dispersion forces.", "caveats": ["Spin–orbit coupling, which is left out, may narrow this gap. In our tests on 257 tellurides, pooled over methods from PBE and r²SCAN to hybrids and G₀W₀, it took 0.2 eV off the gap in the median, and up to 0.6."]}, "structure": {"cell": {"a": 4.686, "b": 21.254, "c": 14.734}, "sites": [["Ba", "4a", 0, 0.1199, 0], ["Ba", "4a", 0, 0.1298, 0.3618], ["Gd", "4a", 0, 0.2082, 0.658], ["In", "4a", 0, 0.4418, 0.2461], ["Te", "4a", 0, 0.051, 0.6301], ["Te", "4a", 0, 0.2913, 0.0149], ["Te", "4a", 0, 0.311, 0.3097], ["Te", "4a", 0, 0.3525, 0.6773], ["Te", "4a", 0, 0.4969, 0.9141]], "relaxed_in": "BLYP", "starting_structure": "a measured one from the Crystallography Open Database", "before_relaxation": {"space_group": "Cmc2_1", "cell": {"a": 4.501, "b": 20.064, "c": 14.078}, "sites": [["Ba", "4a", 0, 0.1191, 0], ["Ba", "4a", 0, 0.1308, 0.3674], ["Gd", "4a", 0, 0.2091, 0.6648], ["In", "4a", 0, 0.4442, 0.2483], ["Te", "4a", 0, 0.0499, 0.631], ["Te", "4a", 0, 0.292, 0.0218], ["Te", "4a", 0, 0.3097, 0.3166], ["Te", "4a", 0, 0.3562, 0.6818], ["Te", "4a", 0, 0.4959, 0.9207]]}}, "values": {"volume_Å3_per_atom": 40.76, "density_g_per_cm3": 5.36, "formation_energy_eV_per_atom": -1.398, "band_gap_eV": 0.74, "least_direct_gap_eV": 0.74, "magnetic_order": "antiferromagnetic", "net_spin_moment_μB_per_formula_unit": 0.0, "largest_atomic_spin_moment_μB": 6.88}, "measured": ["The calculation began from the structure of COD 4330903 (Yin et al., Inorganic Chemistry, 2012, doi:10.1021/ic301655e)."], "notes_on_the_results": {"notes": ["Relaxed Ba₂GdInTe₅: space group Cmc2_1, 18 atoms in the primitive cell, 40.76 Å³ per atom, 5.36 g/cm³", "Neighbours: Ba1 and Ba2 have 8 Te at 3.56 to 4.29 Å [more Te from 5.14 Å]. Gd has 6 Te at 3.08 to 3.37 Å [GdTe₆ octahedron, angles 85 to 96°]. In has 4 Te (1 at 2.80, 2 at 2.90 and 1 at 2.93 Å) [InTe₄, with angles of 99, 104, 108 and 120°]. Te1 has 2 In at 2.90 Å (108° apart), 1 Gd at 3.37 Å and 2 Ba at 4.11 and 4.29 Å. Te2 has 2 Gd at 3.15 Å (96° apart) and 3 Ba (1 at 3.65 and 2 at 3.66 Å). Te3 has 1 In at 2.93 Å, 2 Gd at 3.26 Å and 3 Ba (1 at 3.93 and 2 at 3.94 Å). Te4 has 1 Gd at 3.08 Å and 4 Ba (2 at 3.56 and 2 at 3.61 Å). Te5 has 1 In at 2.80 Å and 4 Ba (2 at 3.65 and 2 at 3.73 Å).", "Formation energy: −1.398 eV per atom, from bcc Ba (space group Im-3m), hcp Gd (space group P6_3/mmc, antiferromagnetic in BLYP, unlike the real metal), tetragonal In (space group I4/mmm) and trigonal Te (space group P3_121).", "Magnetism: antiferromagnetic, with no net moment. Spins are opposed in all of the Gd–Gd pairs at 4.69 Å. The spins form (110) layers 1.9 to 2.7 Å apart, two up and two down. The moments within atomic spheres, whose radii are about 0.4 of each atom's shortest bond and so grow with it, are Gd ±6.88 μB.", "This is the lowest state found from seven collinear starts. On the structure relaxed from parallel spins, rougher runs with fewer k-points give the states these energies in meV per Gd, by the share of Gd–Gd pairs that are opposed: this order (all at 4.69 Å, half at 7.93 Å and half at 10.88 Å), −2.6; none at 4.69 Å, all at 7.93 Å and none at 10.88 Å, −0.4; none at 4.69 Å, all at 7.93 Å and all at 10.88 Å, −0.3; none at 4.69 Å, half at 7.93 Å and all at 10.88 Å, −0.2; parallel, 0. With the full k-points, and relaxed only where that promised a gain, this state lies 2.4 meV per Gd below parallel spins. Relaxing this order promised next to no gain, so its structure is the one to which the parallel start relaxed. The list leaves out further states, from −0.2 up.", "Band gap (BLYP): 0.74 eV, direct. That is in the zone of the magnetic cell, which is twice as large as the crystal's primitive cell and folds its bands. Spin–orbit coupling, which is left out, may narrow this gap. In our tests on 257 tellurides, pooled over methods from PBE and r²SCAN to hybrids and G₀W₀, it took 0.2 eV off the gap in the median, and up to 0.6."]}, "run_times": {"this_calculation": ["The learned potential PET-OMat, first guess at the structure, which DFT may not use (18 atoms): 18 s on 4 vCPUs (AMD EPYC).", "BLYP single point, 7 runs (spin-polarised): from 30 s (18 atoms, 20 k-points, light settings) to 58 s (18 atoms, 20 k-points) on 4 vCPUs (AMD EPYC), summing to 4.5 min.", "BLYP single point, 4 runs (spin-polarised): from 18 s (36 atoms, 12 k-points, light settings) to 61 s (18 atoms, 80 k-points) on 16 vCPUs, summing to 2.8 min.", "BLYP relaxation, 4 runs (spin-polarised): from 32 s (18 atoms, 81 k-points, 2 steps) to 4.5 min (36 atoms, 40 k-points, 2 steps) on 16 vCPUs (AMD EPYC), summing to 6.8 min.", "BLYP single point with band energies, 2 runs (36 atoms, 40 k-points, spin-polarised): 57 s (bands at 5 k-points) and 4.0 min (bands at 68 k-points) on 16 vCPUs (AMD EPYC).", "Together these used 4.2 vCPU-hours."]}}